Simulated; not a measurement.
{"formula": "RbNiPaTe3", "space_group": "P2_1/m", "property": "band gap", "method": {"name": "HSE06, without phonons or spin–orbit coupling", "program": "dft", "known_error": "We have no test on such magnets, and in our tests on four magnetic dioxides of actinides HSE06 missed the measured gap by 0.3 eV on average."}, "notes": ["The least direct gap is taken within one spin.", "HSE06's band edges were sought on its k-mesh, at points where the ground state's bands lie at or near their edges, and where its own levels pointed to a narrower gap. So a place that symmetry doesn't fix is usually taken from those bands, and is only rough.", "HSE06 can open a false gap in a magnetic chalcogenide, pnictide or intermetallic compound of V, Cr, Fe, Co or Ni that is really a metal, or make a real gap far too wide: in one of our tests three times the measured one.", "HSE06 with spin–orbit coupling isn't set up here for magnets.", "Spin–orbit coupling, which is left out, splits a partly filled f shell, and may change this gap markedly.", "Coordinates of k are in the reciprocal axes of the conventional cell.", "The remaining notes are on the crystal's structure and ground state.", "Few compounds of Pa have been made, so a missing competing phase is likelier than usual.", "A partly filled 5f shell has several states in r²SCAN, and a calculation can end in one that is up to 0.1 eV per atom above the lowest, with another gap and another ranking of the magnetic orders. In our tests, r²SCAN's volumes for metals with moments on uranium, plutonium or americium ran from 6% too small to 15% too large.", "The ground state's moments on protactinium are the spins alone, without the orbital moments that spin–orbit coupling brings. The real moments on protactinium, and their order, may be quite different, and in many such metals they vanish.", "DFT can miss strong correlation in the 5f bands of protactinium, so the real states at the Fermi level may be quite different."], "caution": "The crystal's structure or ground state is in some doubt; see the notes after the results.", "structure": {"cell": {"a": 9.888, "b": 4.155, "c": 10.438, "beta": 113.16}, "sites": [["Rb", "2e", 0.2302, 0.25, 0.2679], ["Ni", "2e", 0.1121, 0.25, 0.6428], ["Pa", "2e", 0.7034, 0.25, 0.1685], ["Te", "2e", 0.0968, 0.25, 0.8782], ["Te", "2e", 0.5345, 0.25, 0.8428], ["Te", "2e", 0.825, 0.25, 0.4732]], "relaxed_in": "r²SCAN+rVV10", "starting_structure": "a calculated one from the Alexandria database"}, "values": {"band_gap_eV": 0.77, "gap_type": "indirect", "valence_top_at": "zone-boundary point k = (0.5, 0, 0)", "conduction_bottom_at": "near k = (0.5, 0.11, −0.08)", "least_direct_gap_eV": 0.88, "least_direct_gap_at": "near k = (0.48, 0.06, −0.15)", "band_gap_with_spin_orbit_eV": null, "sizes_of_the_largest_moments_within_atomic_spheres_μB": {"Ni": 0.87, "Pa": 0.73}}, "ground_state": {"method": "r²SCAN+rVV10", "program": "dft", "energy_above_hull_meV_per_atom": 52, "band_gap_eV": 0.0, "band_gap_with_spin_orbit_eV": 0.0, "magnetic_order": "ferrimagnetic", "kind_of_order_is_decided_in_this_method": false}, "notes_on_the_results": {"notes": ["At their nearest, the two edges' k-points lie 0.18 Å⁻¹ apart.", "Both edges belong to the majority spin.", "The structure was relaxed as a metal's, since r²SCAN+rVV10 leaves it no gap.", "The remaining notes are on the crystal's structure and ground state.", "DFT often gives a metal weak moments that the real one lacks, so this one's may not be real.", "Spin–orbit coupling takes the ground state's density of states at the Fermi level from 0.33 to 0.49 per eV per atom.", "Spin–orbit coupling takes the ground state's largest spin moment from 0.31 to 0.19 μB."]}, "run_times": {"this_property": ["HSE06 single point with band energies, 5 runs (12 atoms, 48 k-points, spin-polarised): from 14 min (bands at 8 k-points) to 26 min (bands at 5 k-points) on 32 vCPUs, summing to 1.7 h.", "PBEsol+U single point, 3 runs (12 atoms, 12 k-points, spin-polarised): 35 s to 5.2 min each on 4 vCPUs (Intel Xeon), summing to 7.4 min.", "PBEsol+U search for the lowest filling of the orbitals (12 atoms, 12 k-points, spin-polarised, light settings): 68 s on 4 vCPUs (Intel Xeon).", "Together these used 54 vCPU-hours."]}}